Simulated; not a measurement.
{"material": "amorphous SiO₂/largely crystalline HfO₂ with an oxide layer of 75% La and 25% P", "family": "dipole layers between amorphous silica and largely crystalline hafnia", "design": {"dopant": "La", "codopant": "P", "share": 25}, "added_cations_1e14_per_cm2": {"La": 5.44, "P": 1.81}, "method": "Learned potentials made this structure. NEP89 quenched the two films, and PET-MAD relaxed them, and then, with every mass set to 25 u, melted the middle of the stack at 5000 K, held it at 3200 K for 4.5 ps, cooled it to 1400 K in 9 ps and then to 100 K, and relaxed it. r²SCAN at 500 eV (PAW, Γ point, dipole correction) then relaxed it for up to 12 steps, towards 0.12 eV/Å. Atoms tagged 0 stayed where the potentials put them, and those tagged 2 moved as one body. The undoped stacks' and crystalline oxides' values were calculated beforehand in the DFT code, with the same PAW files. A threshold shift is the vacuum step of a blank, which is the same stack with a layer of HfO₂, less this stack's. In trials with P alone, no chain of bonds joined the silica to the hafnia in 3 of 16 cells. The shift of such a cell is that of two separate faces with the oxide between them, and not of a bonded gate stack.", "check_against_measurements": "This method missed its check: for six elements, differences between mean shifts were 0.32 V off, where 0.25 was allowed and predicting no change gives 0.44. That supports a large change's direction, and not its size. The other quantities are unchecked. No measured shift was compared for P.", "limits": "There is no silicon channel, gate metal or fixed charge, and the layer was put at the interface by hand. The potentials have no explicit long-range electrostatics. PET-MAD's energies favour large dipoles more than r²SCAN's do, so it probably exaggerates differences between layers. The slab's free faces can set its gap. The melt's height is fixed by an assumed volume for each oxide, which the added thickness mostly repeats.", "note": "This is one small glass. Its step scatters from glass to glass by 0.6 to 1.2 V, depending on the layer, so only the mean of many is a prediction. A state's shares are as the DFT code divides it among the atoms, and another division would give other shares.", "zero_of_the_shifts": "The blank only adds HfO₂ to HfO₂, which should shift nothing, yet its vacuum step lies 0.26 ± 0.05 V from that of the stack with no layer, for an unknown cause. So the zero of these shifts is unsure by about that much, and those from the blank were mostly more negative than the measured ones.", "threshold_shift_of_all_cells_V": {"mean": -0.515, "standard_error": 0.074, "cells": 128, "mean_from_the_stack_with_no_layer": -0.25}, "r2SCAN": {"vacuum_step_hafnia_less_silica_eV": -0.486, "slab_gap_eV": 4.027, "highest_filled_state_shares": {"O": 0.94, "Si": 0.0, "Hf": 0.03, "La": 0.03, "P": 0.0}, "lowest_empty_state_shares": {"O": 0.42, "Si": 0.0, "Hf": 0.58, "La": 0.0, "P": 0.0}, "threshold_shift_V": -0.852, "largest_force_left_eV_per_angstrom": 0.935, "dopants": {"La": {"effective_coordination_number": 5.48, "oxygen_bond_angstrom": 2.426, "share_of_its_oxygens_on_Si": 0.13, "share_of_its_oxygens_on_Hf": 0.73}, "P": {"effective_coordination_number": 3.94, "oxygen_bond_angstrom": 1.535, "share_of_its_oxygens_on_Si": 0.12, "share_of_its_oxygens_on_Hf": 0.25}}, "Si_O_Si_bridges": 44, "oxygens_on_one_Si": 8, "O_O_bonds": 0}, "structure_from_the_learned_potentials": {"cell_angstrom": [10.5, 10.5, 30.0], "elements": "O Si O O O O Si O O O Si O O O Si O O Si O Si O Si O O O Si O Si Si O Si Si O O O O Si O O O O O Si O O O O O Si Si Si Si O O O O O O O O Si O O Si Si Si O O Si O Si O Hf O O O Hf Hf Hf O O O Hf Hf O O O Hf Hf O O Hf O O O O Hf O O Hf Hf Hf O O O O O O Hf O Hf O O O O O Hf O Hf Hf O Hf O Hf O O O O O O Hf O Hf O O O O O Hf Hf O O O O O La P O O La O O O O O O O La O La P La O La O O", "tags": "1010111101100101101110101000101111011100001000010010101001000001011011002222222111221221121211111221122211222111212121212121212122112212121112111111111111111111111111", "positions_angstrom": [[6.069, 2.227, 12.863], [9.276, 6.598, 8.875], [1.983, 10.479, 10.982], [2.996, 5.014, 5.158], [9.142, 2.624, 10.139], [8.136, 8.795, 11.784], [8.925, 5.367, 11.666], [6.937, 8.268, 14.076], [1.563, 6.036, 6.889], [8.586, 6.176, 10.289], [0.941, 0.807, 11.923], [9.256, 2.443, 7.442], [2.486, 1.594, 8.882], [9.79, 5.73, 21.019], [8.118, 1.306, 7.332], [5.924, 0.018, 15.481], [2.018, 5.198, 13.444], [5.619, 5.34, 8.429], [4.335, 1.046, 10.978], [3.137, 0.5, 9.963], [5.238, 4.553, 12.295], [3.418, 9.474, 7.412], [3.792, 1.408, 13.621], [8.483, 7.932, 8.357], [5.501, 10.118, 12.957], [4.455, 5.193, 5.861], [5.246, 6.572, 5.498], [1.819, 4.564, 6.225], [7.221, 0.625, 19.278], [4.248, 5.209, 7.519], [6.638, 9.902, 14.198], [0.099, 3.307, 10.309], [9.992, 0.134, 11.737], [10.334, 4.633, 11.271], [0.328, 7.123, 8.821], [6.255, 6.949, 11.913], [8.476, 10.334, 12.133], [1.298, 0.863, 13.469], [0.644, 3.569, 8.73], [4.739, 2.2, 7.575], [10.146, 8.079, 6.447], [4.772, 8.794, 6.836], [7.512, 7.617, 12.692], [6.522, 4.073, 7.91], [7.016, 1.912, 6.298], [3.622, 9.763, 9.015], [6.17, 6.789, 7.957], [6.538, 3.048, 10.464], [5.922, 2.996, 6.819], [5.887, 7.631, 6.583], [7.68, 1.954, 10.13], [8.675, 8.676, 6.931], [7.571, 0.782, 11.209], [8.685, 10.321, 6.98], [0.994, 2.345, 11.266], [0.257, 4.085, 6.122], [2.465, 3.141, 6.747], [8.743, 6.513, 12.84], [2.119, 8.528, 7.265], [7.323, 1.287, 8.746], [10.026, 3.853, 7.576], [3.101, 0.407, 6.679], [5.366, 3.873, 5.559], [5.061, 5.958, 11.504], [0.922, 7.451, 7.328], [6.448, 3.534, 12.003], [7.895, 4.231, 12.234], [9.201, 5.213, 7.976], [4.917, 1.096, 12.522], [5.181, 5.531, 9.959], [3.167, 1.871, 7.427], [7.318, 8.254, 6.093], [9.711, 2.398, 23.312], [8.356, 9.401, 24.773], [3.105, 5.897, 24.783], [8.355, 5.897, 24.774], [9.723, 5.896, 23.306], [7.054, 4.145, 24.412], [9.723, 9.399, 23.304], [3.321, 7.977, 18.674], [3.658, 3.41, 16.091], [9.62, 9.389, 21.19], [1.809, 7.647, 24.413], [7.06, 7.648, 24.404], [4.229, 8.475, 16.305], [8.297, 0.661, 22.822], [5.906, 2.4, 24.841], [2.181, 3.82, 17.451], [0.092, 7.729, 20.281], [3.047, 4.14, 22.832], [4.359, 5.697, 21.074], [1.801, 0.649, 24.42], [9.251, 8.53, 15.995], [8.276, 1.707, 16.539], [1.747, 6.611, 20.538], [6.941, 10.259, 20.635], [5.078, 8.909, 17.992], [0.653, 2.398, 24.842], [5.576, 4.145, 23.028], [3.442, 0.703, 20.604], [5.135, 3.996, 19.966], [4.471, 5.898, 23.31], [0.327, 4.145, 23.03], [5.915, 5.903, 24.832], [1.132, 2.406, 16.374], [9.824, 2.566, 21.195], [3.06, 7.65, 22.828], [5.575, 0.652, 23.028], [4.459, 2.399, 23.319], [5.421, 4.42, 18.103], [1.801, 9.512, 18.151], [4.155, 9.412, 21.257], [5.916, 9.396, 24.834], [1.471, 9.44, 20.276], [5.586, 7.649, 23.016], [1.719, 1.637, 20.647], [7.054, 0.65, 24.411], [6.99, 4.363, 20.525], [4.47, 9.399, 23.312], [9.892, 2.242, 17.445], [3.097, 2.4, 24.801], [3.566, 7.523, 20.606], [8.298, 4.139, 22.824], [8.842, 4.1, 20.265], [0.664, 5.901, 24.837], [3.64, 0.048, 18.627], [3.105, 9.401, 24.784], [4.453, 2.347, 21.134], [0.327, 0.652, 23.029], [3.046, 0.661, 22.833], [7.212, 8.365, 20.934], [5.638, 7.85, 19.863], [1.802, 4.145, 24.419], [8.348, 2.4, 24.792], [0.295, 8.029, 18.328], [0.338, 7.648, 23.019], [8.493, 7.714, 19.617], [8.311, 7.65, 22.819], [10.479, 0.661, 20.399], [8.242, 8.161, 17.56], [8.741, 1.237, 19.3], [0.663, 9.395, 24.835], [0.465, 0.568, 18.39], [3.574, 6.538, 11.896], [6.145, 1.781, 18.946], [0.517, 7.166, 15.864], [8.493, 4.749, 16.842], [4.191, 6.24, 14.258], [9.704, 4.123, 16.152], [4.803, 5.901, 16.47], [7.048, 9.896, 18.148], [3.143, 3.762, 19.187], [8.027, 0.099, 13.672], [7.187, 4.645, 16.057], [2.192, 7.674, 13.732], [1.63, 9.254, 16.2], [6.417, 7.508, 17.259], [1.618, 4.148, 20.816], [2.139, 5.654, 16.819], [2.154, 2.925, 14.273], [2.961, 6.386, 13.377], [6.161, 2.328, 16.616], [8.887, 6.187, 17.22], [3.259, 9.669, 14.635], [8.366, 3.91, 18.185], [0.37, 3.622, 18.8]]}, "structure_after_r2SCAN": {"cell_angstrom": [10.5, 10.5, 30.0], "elements": "O Si O O O O Si O O O Si O O O Si O O Si O Si O Si O O O Si O Si Si O Si Si O O O O Si O O O O O Si O O O O O Si Si Si Si O O O O O O O O Si O O Si Si Si O O Si O Si O Hf O O O Hf Hf Hf O O O Hf Hf O O O Hf Hf O O Hf O O O O Hf O O Hf Hf Hf O O O O O O Hf O Hf O O O O O Hf O Hf Hf O Hf O Hf O O O O O O Hf O Hf O O O O O Hf Hf O O O O O La P O O La O O O O O O O La O La P La O La O O", "tags": "1010111101100101101110101000101111011100001000010010101001000001011011002222222111221221121211111221122211222111212121212121212122112212121112111111111111111111111111", "positions_angstrom": [[6.06, 2.25, 12.891], [9.276, 6.598, 8.875], [2.051, 10.489, 11.0], [2.996, 5.014, 5.158], [9.115, 2.643, 10.137], [8.185, 8.764, 11.676], [8.935, 5.362, 11.652], [7.062, 8.257, 14.032], [1.563, 6.036, 6.889], [8.579, 6.163, 10.274], [0.902, 0.816, 11.817], [9.256, 2.443, 7.442], [2.486, 1.594, 8.882], [10.293, 5.659, 20.636], [8.118, 1.306, 7.332], [6.263, -0.081, 15.591], [2.205, 5.121, 13.222], [5.619, 5.34, 8.429], [4.441, 1.001, 10.922], [3.185, 0.512, 9.958], [5.252, 4.606, 12.333], [3.418, 9.474, 7.412], [3.749, 1.299, 13.453], [8.483, 7.932, 8.357], [5.619, 10.13, 13.007], [4.455, 5.193, 5.861], [5.246, 6.572, 5.498], [1.819, 4.564, 6.225], [7.598, 0.587, 18.97], [4.248, 5.209, 7.519], [6.793, 9.869, 14.189], [0.077, 3.318, 10.29], [9.977, 0.149, 11.499], [10.343, 4.635, 11.254], [0.328, 7.123, 8.821], [6.295, 6.954, 11.903], [8.5, 10.306, 12.026], [1.173, 0.841, 13.372], [0.644, 3.569, 8.73], [4.739, 2.2, 7.575], [10.146, 8.079, 6.447], [4.772, 8.794, 6.836], [7.58, 7.615, 12.638], [6.522, 4.073, 7.91], [7.016, 1.912, 6.298], [3.622, 9.763, 9.015], [6.17, 6.789, 7.957], [6.511, 3.05, 10.492], [5.922, 2.996, 6.819], [5.887, 7.631, 6.583], [7.652, 1.963, 10.137], [8.675, 8.676, 6.931], [7.52, 0.774, 11.195], [8.685, 10.321, 6.98], [1.0, 2.346, 11.196], [0.257, 4.085, 6.122], [2.465, 3.141, 6.747], [8.8, 6.51, 12.811], [2.119, 8.528, 7.265], [7.323, 1.287, 8.746], [10.026, 3.853, 7.576], [3.101, 0.407, 6.679], [5.366, 3.873, 5.559], [5.104, 5.982, 11.482], [0.922, 7.451, 7.328], [6.447, 3.562, 12.03], [7.906, 4.23, 12.224], [9.201, 5.213, 7.976], [4.992, 1.049, 12.488], [5.251, 5.491, 9.963], [3.167, 1.871, 7.427], [7.318, 8.254, 6.093], [10.172, 2.384, 22.96], [8.817, 9.388, 24.42], [3.566, 5.884, 24.43], [8.816, 5.884, 24.422], [10.184, 5.883, 22.953], [7.515, 4.132, 24.059], [10.184, 9.385, 22.951], [3.864, 7.929, 18.227], [3.796, 3.576, 15.786], [10.104, 9.363, 20.843], [2.27, 7.634, 24.06], [7.521, 7.635, 24.051], [3.916, 9.143, 16.006], [8.758, 0.648, 22.47], [6.367, 2.386, 24.488], [2.328, 3.795, 17.202], [0.609, 7.688, 19.902], [3.508, 4.126, 22.479], [4.835, 5.664, 20.7], [2.262, 0.636, 24.067], [9.235, 8.413, 15.9], [8.599, 1.702, 16.035], [2.289, 6.602, 20.174], [7.403, 10.271, 20.354], [5.349, 9.375, 17.335], [1.114, 2.384, 24.489], [6.037, 4.132, 22.675], [3.84, 0.706, 20.254], [5.559, 4.017, 19.633], [4.932, 5.884, 22.957], [0.788, 4.132, 22.677], [6.376, 5.889, 24.48], [1.37, 2.325, 16.126], [10.252, 2.511, 20.846], [3.52, 7.636, 22.476], [6.036, 0.638, 22.675], [4.92, 2.386, 22.966], [5.766, 4.518, 17.753], [2.206, 9.378, 17.614], [4.608, 9.413, 20.876], [6.377, 9.383, 24.481], [1.919, 9.407, 19.795], [6.047, 7.636, 22.663], [2.121, 1.624, 20.253], [7.515, 0.637, 24.059], [7.442, 4.192, 20.074], [4.931, 9.386, 22.959], [10.115, 2.025, 17.13], [3.558, 2.387, 24.448], [4.132, 7.551, 20.175], [8.759, 4.125, 22.471], [9.33, 4.013, 19.865], [1.125, 5.888, 24.484], [3.946, 0.111, 18.294], [3.566, 9.387, 24.431], [4.84, 2.375, 20.774], [0.788, 0.639, 22.676], [3.507, 0.648, 22.481], [7.725, 8.373, 20.637], [6.211, 7.758, 19.619], [2.263, 4.131, 24.066], [8.808, 2.386, 24.439], [0.893, 7.822, 17.97], [0.799, 7.635, 22.667], [8.984, 7.712, 19.281], [8.772, 7.636, 22.466], [10.926, 0.598, 20.001], [8.17, 7.95, 17.359], [9.112, 1.244, 18.916], [1.124, 9.382, 24.483], [0.8, 0.42, 18.001], [3.604, 6.586, 11.699], [6.468, 1.667, 18.574], [0.466, 7.017, 15.64], [8.805, 4.652, 16.459], [3.846, 6.852, 14.156], [10.112, 4.351, 15.727], [4.603, 6.082, 16.402], [7.428, 9.838, 17.892], [3.501, 3.8, 18.792], [8.149, 0.068, 13.583], [7.573, 4.541, 15.581], [1.746, 7.564, 13.12], [1.445, 9.162, 15.731], [6.286, 7.667, 16.761], [2.082, 4.197, 20.524], [2.222, 5.668, 16.666], [2.228, 2.926, 14.084], [2.807, 6.488, 13.091], [6.457, 2.522, 16.375], [8.953, 6.054, 17.079], [2.87, 9.541, 14.054], [8.691, 3.694, 17.712], [0.613, 3.56, 18.486]]}, "run_times": ["melt and quench of 2 cells with the learned potential PET-MAD, 64 runs (166 atoms): 2,518 to 6,995 s each on 4 vCPUs (AMD EPYC, Intel Xeon).", "r²SCAN relaxation, 128 runs (166 atoms): 120 to 967 s each on 16 vCPUs (AMD EPYC, Intel Xeon).", "HSE06 single point, 4 runs (166 atoms): 465 to 1,938 s each on 16 vCPUs (AMD EPYC, Intel Xeon)."]}